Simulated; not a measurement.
{"material": "amorphous Al₀.₆Si₀.₄O₀.₃₈N₀.₈₈ on GaSb", "family": "amorphous insulators on silicon, germanium and other cubic channels", "design": {"channel": "GaSb", "host": "Al", "guest": "Si", "share": 0.4, "nitrogen": 0.7}, "what": "one periodic stack of amorphous Al₀.₆Si₀.₄O₀.₃₈N₀.₈₈ and GaSb(001), with two interfaces", "formula": "Al54Ga48N86O36Sb40Si36", "method": "A stack is periodic, with two abrupt interfaces on GaSb(001), and has no native oxide, interlayer, hydrogen or fixed charge. Both of the channel's faces end in Ga. The insulator has just enough extra anions to take the electrons of the faces' cut bonds. The insulator was melted and quenched between the faces by the learned potential PET-MAD, with every mass set to 25 u, under restraints that keep the channel whole, its back bonds free of anions, the anions apart and the film unpolarised. Then r²SCAN relaxed it for up to about eight steps at one k-point, with the channel's inner planes held, and lined up the two sides by the potentials at their atoms. The insulator's edges are medians over 6 cells of the glass alone, which PET-MAD quenched and r²SCAN relaxed. They are from PBE0 with 1/ε∞ of exact exchange, in one snapshot of PET-MAD's zero-point and 300 K vibrations. The channel's edges are HSE06's at r²SCAN's lattice, with the valence edge raised as spin–orbit coupling raises r²SCAN's. The code is our DFT code, but for the channel's lattice and spin–orbit shift and the glass's ε∞, which are VASP's.", "check_against_measurements": {"summary": "This method failed its check, against internal photoemission from one group on 12 channels and photoemission from seven groups on silicon. Between channels, a change in the insulator's conduction edge over the channel's valence edge was 0.68 eV off (root mean square), where 0.5 was allowed and predicting no change gives 0.70. A change of insulator was 0.69 eV off for electrons, against 0.64, and 0.87 for holes, against 0.92. Without silica, both were about twice as far off as predicting no change. Against internal photoemission, the conduction edges of insulators other than silica lay 0.5 eV too low on silicon, on average, and 0.5 eV too high on germanium. Barriers for holes were 0.7 eV too high on average, and Al₂O₃'s and HfO₂'s on silicon 0.9 to 2.3 eV too high. Nine of the alloy channels weren't compared, SiGe among them. The channel's gap, which the barrier for electrons subtracts, is unchecked, as are the density, the permittivity and the bonds.", "properties": {}}, "caveats": ["The potential feels no long-range field, and it sets where the ions near the interface end up, and so the interface's dipole. Melting eight pairs again in r²SCAN moved their mean barriers by up to 0.7 eV, and the standard errors leave that out.", "A stack has a gap if r²SCAN gives it over 0.3 eV at its one k-point. The others are averaged in, and the mean is unsound if they are the majority.", "By our own rule, a cell is partly crystallised if its cations' strongest Bragg peak is over half a perfect crystal's. Glassy ones have 0.15 to 0.4 of it, and some lie between.", "The hybrid's gaps of these glasses can miss those of real films by about 2 eV either way. Silica's is 9.9 eV against a measured 8.9 (Afanas'ev and Stesmans, 2000)."], "this_stack": {"electron_barrier_ev": 1.71, "hole_barrier_ev": 2.743, "r2scan_gap_at_one_k_point_ev": 1.004}, "mean_of_all_stacks": {"electron_barrier_ev": 2.067, "hole_barrier_ev": 2.385, "percent_with_a_gap": 70.0}, "partly_crystallised": false, "strongest_bragg_peak_of_the_cations": 0.131, "mean_atom_of_the_channel_faces": {"bonds_to_insulator_anions": 1.75, "bonds_to_insulator_cations": 0.25, "bonds_along_the_face": 0.0, "share_with_under_four_bonds": 0.25}, "largest_force_left_ev_angstrom": 0.075, "quench_ps": 13.8, "structure_from_learned_potential": {"lattice_angstrom": [[12.272, 0.0, 0.0], [0.0, 12.272, 0.0], [0.0, 0.0, 34.193]], "sites_fractional": [["Ga", 0.0118, 0.0242, 0.456], ["Ga", 0.2366, 0.2371, 0.4507], ["Ga", 0.9618, 0.4958, 0.4552], ["Ga", 0.2783, 0.8104, 0.4572], ["Ga", 0.502, 0.9868, 0.4598], ["Ga", 0.7267, 0.2381, 0.4442], ["Ga", 0.5363, 0.5434, 0.433], ["Ga", 0.7249, 0.7341, 0.4379], ["Sb", 0.1143, 0.3797, 0.4097], ["Sb", 0.385, 0.1254, 0.4094], ["Sb", 0.1283, 0.8906, 0.4073], ["Sb", 0.3628, 0.642, 0.4072], ["Sb", 0.6234, 0.3747, 0.3983], ["Sb", 0.8732, 0.1231, 0.4063], ["Sb", 0.6111, 0.8809, 0.4011], ["Sb", 0.878, 0.6267, 0.4016], ["Ga", 0.9997, 0.2517, 0.3609], ["Ga", 0.255, 0.0065, 0.361], ["Ga", 0.009, 0.7568, 0.3605], ["Ga", 0.2469, 0.5012, 0.3621], ["Ga", 0.4938, 0.2461, 0.3583], ["Ga", 0.7473, 0.998, 0.3594], ["Ga", 0.4945, 0.7487, 0.3584], ["Ga", 0.7545, 0.5018, 0.3572], ["Sb", 0.125, 0.125, 0.314], ["Sb", 0.375, 0.375, 0.314], ["Sb", 0.125, 0.625, 0.314], ["Sb", 0.375, 0.875, 0.314], ["Sb", 0.625, 0.125, 0.314], ["Sb", 0.875, 0.375, 0.314], ["Sb", 0.625, 0.625, 0.314], ["Sb", 0.875, 0.875, 0.314], ["Ga", 0.0, 0.0, 0.2692], ["Ga", 0.25, 0.25, 0.2692], ["Ga", 0.0, 0.5, 0.2692], ["Ga", 0.25, 0.75, 0.2692], ["Ga", 0.5, 0.0, 0.2692], ["Ga", 0.75, 0.25, 0.2692], ["Ga", 0.5, 0.5, 0.2692], ["Ga", 0.75, 0.75, 0.2692], ["Sb", 0.125, 0.375, 0.2243], ["Sb", 0.375, 0.125, 0.2243], ["Sb", 0.125, 0.875, 0.2243], ["Sb", 0.375, 0.625, 0.2243], ["Sb", 0.625, 0.375, 0.2243], ["Sb", 0.875, 0.125, 0.2243], ["Sb", 0.625, 0.875, 0.2243], ["Sb", 0.875, 0.625, 0.2243], ["Ga", 0.0, 0.25, 0.1795], ["Ga", 0.25, 0.0, 0.1795], ["Ga", 0.0, 0.75, 0.1795], ["Ga", 0.25, 0.5, 0.1795], ["Ga", 0.5, 0.25, 0.1795], ["Ga", 0.75, 0.0, 0.1795], ["Ga", 0.5, 0.75, 0.1795], ["Ga", 0.75, 0.5, 0.1795], ["Sb", 0.125, 0.125, 0.1346], ["Sb", 0.375, 0.375, 0.1346], ["Sb", 0.125, 0.625, 0.1346], ["Sb", 0.375, 0.875, 0.1346], ["Sb", 0.625, 0.125, 0.1346], ["Sb", 0.875, 0.375, 0.1346], ["Sb", 0.625, 0.625, 0.1346], ["Sb", 0.875, 0.875, 0.1346], ["Ga", 0.0075, 0.9936, 0.0879], ["Ga", 0.2602, 0.2413, 0.0907], ["Ga", 0.9955, 0.5046, 0.0887], ["Ga", 0.2574, 0.739, 0.0887], ["Ga", 0.5096, 0.9979, 0.0869], ["Ga", 0.7519, 0.2495, 0.0874], ["Ga", 0.5058, 0.4945, 0.0875], ["Ga", 0.749, 0.7528, 0.0913], ["Sb", 0.1383, 0.3798, 0.0491], ["Sb", 0.3832, 0.1228, 0.0419], ["Sb", 0.1319, 0.8585, 0.0438], ["Sb", 0.3861, 0.6233, 0.0403], ["Sb", 0.6467, 0.3898, 0.0411], ["Sb", 0.8913, 0.1273, 0.0431], ["Sb", 0.6461, 0.8766, 0.042], ["Sb", 0.8641, 0.6335, 0.0437], ["Ga", 0.057, 0.2249, 0.0058], ["Ga", 0.2532, 0.985, 0.9996], ["Ga", 0.9858, 0.7562, 0.9973], ["Ga", 0.2663, 0.4807, 0.9978], ["Ga", 0.485, 0.293, 0.0067], ["Ga", 0.7985, 0.9832, 0.9955], ["Ga", 0.5342, 0.74, 0.9971], ["Ga", 0.732, 0.5641, 0.9861], ["Si", 0.5624, 0.6239, 0.9189], ["N", 0.1396, 0.6486, 0.5589], ["Si", 0.2437, 0.6485, 0.8058], ["N", 0.7601, 0.8818, 0.6976], ["N", 0.2871, 0.6053, 0.6337], ["O", 0.9065, 0.036, 0.847], ["N", 0.5174, 0.1531, 0.9309], ["N", 0.1288, 0.0388, 0.6309], ["N", 0.3189, 0.0252, 0.5675], ["Al", 0.9475, 0.5272, 0.6232], ["O", 0.1456, 0.1004, 0.9952], ["Al", 0.0227, 0.6722, 0.7824], ["Al", 0.7584, 0.0523, 0.8419], ["Al", 0.0233, 0.7037, 0.7002], ["N", 0.7674, 0.6998, 0.8545], ["O", 0.2971, 0.5871, 0.767], ["Si", 0.8564, 0.857, 0.5134], ["O", 0.5624, 0.8821, 0.6705], ["Al", 0.8241, 0.7008, 0.8026], ["N", 0.5817, 0.3953, 0.607], ["O", 0.0732, 0.8222, 0.6808], ["N", 0.9246, 0.1919, 0.6105], ["Si", 0.2875, 0.3284, 0.6058], ["Al", 0.4767, 0.8499, 0.9185], ["Al", 0.0798, 0.5481, 0.8592], ["O", 0.901, 0.8533, 0.8967], ["N", 0.0206, 0.1857, 0.7755], ["N", 0.3432, 0.9091, 0.8018], ["Al", 0.7495, 0.2789, 0.7563], ["N", 0.2491, 0.4403, 0.9428], ["Al", 0.4214, 0.1273, 0.6784], ["Si", 0.6568, 0.2022, 0.6798], ["Si", 0.9011, 0.7525, 0.8672], ["N", 0.7859, 0.3932, 0.7878], ["Si", 0.6459, 0.7915, 0.8568], ["N", 0.7532, 0.9584, 0.6256], ["Si", 0.1586, 0.6058, 0.5069], ["N", 0.4402, 0.4081, 0.5296], ["N", 0.0441, 0.2704, 0.6828], ["Al", 0.5844, 0.5948, 0.7008], ["Si", 0.4203, 0.6476, 0.6288], ["O", 0.1584, 0.0461, 0.7058], ["N", 0.3392, 0.7931, 0.8971], ["Al", 0.8761, 0.1272, 0.7725], ["N", 0.6817, 0.2465, 0.4952], ["Al", 0.7945, 0.76, 0.724], ["Si", 0.6327, 0.1343, 0.5208], ["N", 0.8037, 0.4083, 0.8678], ["Si", 0.9129, 0.4518, 0.791], ["O", 0.1146, 0.1455, 0.473], ["N", 0.468, 0.7733, 0.6156], ["N", 0.7612, 0.7887, 0.4877], ["O", 0.7191, 0.0724, 0.9628], ["N", 0.4555, 0.3713, 0.9611], ["O", 0.0494, 0.31, 0.543], ["N", 0.8564, 0.2222, 0.7259], ["Si", 0.2759, 0.0896, 0.726], ["Si", 0.586, 0.7414, 0.7738], ["Al", 0.1364, 0.2052, 0.5191], ["O", 0.367, 0.3875, 0.6398], ["Si", 0.1189, 0.3804, 0.6621], ["N", 0.9264, 0.0436, 0.672], ["N", 0.6824, 0.0728, 0.6899], ["N", 0.9455, 0.7855, 0.8201], ["O", 0.3365, 0.6481, 0.8393], ["Si", 0.4825, 0.318, 0.6246], ["Si", 0.7939, 0.9956, 0.6732], ["Al", 0.533, 0.358, 0.7092], ["N", 0.1709, 0.2762, 0.624], ["N", 0.7113, 0.6742, 0.6865], ["N", 0.0267, 0.6392, 0.9598], ["Al", 0.1856, 0.557, 0.6017], ["N", 0.6727, 0.5122, 0.5375], ["O", 0.7553, 0.111, 0.8916], ["Al", 0.8989, 0.2056, 0.6712], ["Al", 0.7135, 0.907, 0.7868], ["N", 0.4688, 0.5869, 0.669], ["N", 0.7578, 0.9025, 0.5535], ["Al", 0.9186, 0.1107, 0.8905], ["Si", 0.2364, 0.8825, 0.9119], ["Al", 0.3758, 0.9061, 0.8544], ["Al", 0.689, 0.4114, 0.6457], ["Al", 0.65, 0.8677, 0.5147], ["N", 0.6243, 0.0087, 0.4958], ["O", 0.6353, 0.2628, 0.7254], ["N", 0.9728, 0.6416, 0.8873], ["O", 0.6128, 0.3303, 0.8382], ["O", 0.1471, 0.8953, 0.5575], ["N", 0.2095, 0.3514, 0.7749], ["Si", 0.6931, 0.004, 0.5835], ["Al", 0.4846, 0.9116, 0.6291], ["O", 0.9994, 0.4127, 0.755], ["Si", 0.1275, 0.381, 0.9348], ["O", 0.939, 0.2469, 0.8867], ["N", 0.9023, 0.5837, 0.7938], ["N", 0.1597, 0.188, 0.8335], ["N", 0.186, 0.6197, 0.8924], ["Al", 0.16, 0.4995, 0.756], ["O", 0.5596, 0.9806, 0.5879], ["Al", 0.443, 0.0945, 0.5837], ["O", 0.6329, 0.4513, 0.6918], ["Al", 0.1556, 0.1252, 0.9441], ["N", 0.9213, 0.5377, 0.5697], ["Al", 0.9942, 0.2792, 0.7339], ["N", 0.5217, 0.2444, 0.6667], ["O", 0.4159, 0.2591, 0.8201], ["N", 0.0951, 0.9721, 0.7978], ["Al", 0.9547, 0.4205, 0.5351], ["N", 0.0271, 0.447, 0.9072], ["Si", 0.206, 0.7714, 0.544], ["Al", 0.3369, 0.5105, 0.6746], ["N", 0.4132, 0.4173, 0.7282], ["Si", 0.3045, 0.4164, 0.5253], ["O", 0.4667, 0.8426, 0.9687], ["Al", 0.2868, 0.2395, 0.8038], ["Si", 0.6656, 0.1467, 0.9288], ["Al", 0.9708, 0.0483, 0.6196], ["N", 0.033, 0.5477, 0.5012], ["Si", 0.8304, 0.8635, 0.5963], ["N", 0.0913, 0.2651, 0.9533], ["Al", 0.9968, 0.9144, 0.9282], ["O", 0.9302, 0.7412, 0.7373], ["Si", 0.4816, 0.3608, 0.8394], ["N", 0.6913, 0.9157, 0.84], ["N", 0.1172, 0.8231, 0.9269], ["Al", 0.0194, 0.967, 0.5462], ["N", 0.1273, 0.5744, 0.809], ["Al", 0.1674, 0.086, 0.8729], ["Al", 0.42, 0.2607, 0.5341], ["N", 0.8256, 0.5039, 0.9457], ["N", 0.8083, 0.3458, 0.5649], ["N", 0.5791, 0.7537, 0.8985], ["Si", 0.9397, 0.3697, 0.8743], ["O", 0.1821, 0.7699, 0.8003], ["N", 0.569, 0.7517, 0.528], ["Al", 0.9867, 0.6429, 0.5427], ["N", 0.336, 0.7914, 0.5503], ["N", 0.5041, 0.147, 0.537], ["N", 0.2699, 0.2814, 0.5099], ["Si", 0.1265, 0.1053, 0.7918], ["Al", 0.7777, 0.4939, 0.5766], ["N", 0.3709, 0.9213, 0.4779], ["N", 0.1004, 0.1042, 0.5582], ["Si", 0.5219, 0.2924, 0.9254], ["N", 0.5707, 0.8917, 0.7587], ["Al", 0.2848, 0.3355, 0.7259], ["O", 0.922, 0.8943, 0.9741], ["N", 0.9986, 0.4023, 0.8309], ["N", 0.6038, 0.6292, 0.968], ["N", 0.7636, 0.1907, 0.8083], ["Al", 0.3921, 0.0716, 0.9176], ["Si", 0.7948, 0.2313, 0.5932], ["N", 0.0792, 0.4739, 0.6287], ["N", 0.0464, 0.0541, 0.9122], ["Al", 0.1634, 0.1651, 0.6652], ["N", 0.7833, 0.7482, 0.6185], ["N", 0.4013, 0.0291, 0.7199], ["Al", 0.3559, 0.9252, 0.5302], ["N", 0.9473, 0.957, 0.5002], ["N", 0.6462, 0.6116, 0.457], ["N", 0.9499, 0.9286, 0.591], ["Si", 0.321, 0.6571, 0.8877], ["Al", 0.5365, 0.4786, 0.5632], ["Al", 0.9491, 0.9353, 0.81], ["Si", 0.1913, 0.019, 0.5843], ["N", 0.2524, 0.1222, 0.7718], ["N", 0.7256, 0.7591, 0.7706], ["O", 0.2617, 0.1517, 0.9064], ["N", 0.2061, 0.4362, 0.6964], ["N", 0.1842, 0.7375, 0.4944], ["N", 0.4466, 0.3615, 0.889], ["Al", 0.6539, 0.6452, 0.5086], ["O", 0.4637, 0.4675, 0.813], ["O", 0.4637, 0.5925, 0.5824], ["Si", 0.9448, 0.5564, 0.9315], ["Al", 0.7385, 0.3729, 0.5166], ["N", 0.6358, 0.5243, 0.8971], ["Si", 0.3873, 0.4451, 0.9248], ["O", 0.9344, 0.6347, 0.6619], ["Al", 0.4319, 0.9477, 0.7631], ["O", 0.5634, 0.7443, 0.8211], ["O", 0.2549, 0.5168, 0.5008], ["N", 0.8364, 0.9863, 0.7775], ["N", 0.535, 0.633, 0.7506], ["O", 0.4283, 0.0471, 0.636], ["N", 0.7512, 0.2626, 0.6475], ["Al", 0.4341, 0.5271, 0.7676], ["N", 0.463, 0.9724, 0.8879], ["O", 0.8673, 0.4111, 0.4919], ["Si", 0.7412, 0.3224, 0.8285], ["Al", 0.6837, 0.8097, 0.6556], ["Al", 0.0732, 0.9589, 0.6776], ["Si", 0.7997, 0.6429, 0.6501], ["N", 0.6641, 0.2892, 0.9294], ["N", 0.7163, 0.1332, 0.5676], ["Al", 0.6215, 0.9458, 0.7112], ["Si", 0.2063, 0.8987, 0.8135], ["N", 0.292, 0.2011, 0.6941], ["O", 0.9275, 0.7676, 0.5382], ["N", 0.417, 0.5821, 0.9148], ["Al", 0.7403, 0.5547, 0.864], ["N", 0.2206, 0.9434, 0.8638], ["N", 0.7905, 0.5128, 0.6308], ["Al", 0.0545, 0.2336, 0.5882], ["Si", 0.0937, 0.6905, 0.9188], ["N", 0.3946, 0.2466, 0.5924], ["O", 0.0914, 0.6214, 0.7357], ["Al", 0.7259, 0.4165, 0.9173], ["Al", 0.088, 0.3031, 0.8059], ["O", 0.2518, 0.4257, 0.5728], ["Al", 0.4661, 0.7325, 0.5636], ["N", 0.2762, 0.9816, 0.9451]]}, "structure_after_r2scan": {"lattice_angstrom": [[12.272, 0.0, 0.0], [0.0, 12.272, 0.0], [0.0, 0.0, 34.193]], "sites_fractional": [["Ga", 0.0044, 0.0195, 0.4557], ["Ga", 0.2282, 0.2323, 0.4506], ["Ga", 0.953, 0.4897, 0.4549], ["Ga", 0.271, 0.8035, 0.4573], ["Ga", 0.4934, 0.9822, 0.4596], ["Ga", 0.7191, 0.233, 0.4443], ["Ga", 0.531, 0.5391, 0.4336], ["Ga", 0.7189, 0.7279, 0.4382], ["Sb", 0.1086, 0.3764, 0.4102], ["Sb", 0.3824, 0.1262, 0.4104], ["Sb", 0.1262, 0.8906, 0.4077], ["Sb", 0.3596, 0.64, 0.4079], ["Sb", 0.6211, 0.3737, 0.3984], ["Sb", 0.8674, 0.1199, 0.4066], ["Sb", 0.6065, 0.8768, 0.402], ["Sb", 0.8756, 0.6269, 0.4021], ["Ga", 0.9963, 0.2486, 0.3608], ["Ga", 0.2542, 0.0059, 0.3612], ["Ga", 0.0088, 0.7565, 0.3606], ["Ga", 0.2444, 0.4996, 0.3624], ["Ga", 0.4926, 0.2448, 0.3582], ["Ga", 0.7432, 0.9942, 0.3595], ["Ga", 0.4918, 0.7458, 0.3582], ["Ga", 0.7538, 0.5012, 0.3574], ["Sb", 0.125, 0.125, 0.314], ["Sb", 0.375, 0.375, 0.314], ["Sb", 0.125, 0.625, 0.314], ["Sb", 0.375, 0.875, 0.314], ["Sb", 0.625, 0.125, 0.314], ["Sb", 0.875, 0.375, 0.314], ["Sb", 0.625, 0.625, 0.314], ["Sb", 0.875, 0.875, 0.314], ["Ga", 0.0, 0.0, 0.2692], ["Ga", 0.25, 0.25, 0.2692], ["Ga", 0.0, 0.5, 0.2692], ["Ga", 0.25, 0.75, 0.2692], ["Ga", 0.5, 0.0, 0.2692], ["Ga", 0.75, 0.25, 0.2692], ["Ga", 0.5, 0.5, 0.2692], ["Ga", 0.75, 0.75, 0.2692], ["Sb", 0.125, 0.375, 0.2243], ["Sb", 0.375, 0.125, 0.2243], ["Sb", 0.125, 0.875, 0.2243], ["Sb", 0.375, 0.625, 0.2243], ["Sb", 0.625, 0.375, 0.2243], ["Sb", 0.875, 0.125, 0.2243], ["Sb", 0.625, 0.875, 0.2243], ["Sb", 0.875, 0.625, 0.2243], ["Ga", 0.0, 0.25, 0.1795], ["Ga", 0.25, 0.0, 0.1795], ["Ga", 0.0, 0.75, 0.1795], ["Ga", 0.25, 0.5, 0.1795], ["Ga", 0.5, 0.25, 0.1795], ["Ga", 0.75, 0.0, 0.1795], ["Ga", 0.5, 0.75, 0.1795], ["Ga", 0.75, 0.5, 0.1795], ["Sb", 0.125, 0.125, 0.1346], ["Sb", 0.375, 0.375, 0.1346], ["Sb", 0.125, 0.625, 0.1346], ["Sb", 0.375, 0.875, 0.1346], ["Sb", 0.625, 0.125, 0.1346], ["Sb", 0.875, 0.375, 0.1346], ["Sb", 0.625, 0.625, 0.1346], ["Sb", 0.875, 0.875, 0.1346], ["Ga", 0.0062, 0.9934, 0.0884], ["Ga", 0.2589, 0.2426, 0.0901], ["Ga", 0.9937, 0.5052, 0.089], ["Ga", 0.2559, 0.7382, 0.0886], ["Ga", 0.5084, 0.9982, 0.0873], ["Ga", 0.7523, 0.2491, 0.0876], ["Ga", 0.5044, 0.4946, 0.0875], ["Ga", 0.7478, 0.7535, 0.0913], ["Sb", 0.1298, 0.3767, 0.0483], ["Sb", 0.3805, 0.1206, 0.0414], ["Sb", 0.1269, 0.8555, 0.0439], ["Sb", 0.3815, 0.6205, 0.0397], ["Sb", 0.6447, 0.3888, 0.0407], ["Sb", 0.8853, 0.1223, 0.0435], ["Sb", 0.6397, 0.874, 0.0423], ["Sb", 0.8586, 0.6292, 0.0437], ["Ga", 0.0495, 0.2182, 0.0066], ["Ga", 0.2487, 0.9827, 0.0006], ["Ga", 0.9804, 0.7514, 0.9981], ["Ga", 0.2553, 0.4805, 0.9982], ["Ga", 0.4818, 0.2907, 0.0074], ["Ga", 0.7909, 0.9785, 0.9965], ["Ga", 0.5268, 0.7388, 0.9973], ["Ga", 0.7233, 0.5595, 0.9869], ["Si", 0.5541, 0.6202, 0.9194], ["N", 0.1296, 0.6425, 0.5589], ["Si", 0.2339, 0.6442, 0.8063], ["N", 0.752, 0.8774, 0.6983], ["N", 0.2752, 0.5968, 0.6343], ["O", 0.8957, 0.0299, 0.8476], ["N", 0.5072, 0.1494, 0.9325], ["N", 0.1198, 0.0338, 0.6314], ["N", 0.3099, 0.0179, 0.5683], ["Al", 0.9375, 0.5203, 0.6233], ["O", 0.1376, 0.0938, 0.9965], ["Al", 0.0118, 0.6665, 0.7816], ["Al", 0.7476, 0.0478, 0.8429], ["Al", 0.0154, 0.6974, 0.6999], ["N", 0.758, 0.6945, 0.8548], ["O", 0.2881, 0.5825, 0.7676], ["Si", 0.8475, 0.8512, 0.5135], ["O", 0.5559, 0.8734, 0.6698], ["Al", 0.8145, 0.6951, 0.8031], ["N", 0.5711, 0.3895, 0.6077], ["O", 0.0651, 0.8167, 0.6807], ["N", 0.9155, 0.1874, 0.6111], ["Si", 0.2777, 0.3228, 0.6064], ["Al", 0.4676, 0.8463, 0.9185], ["Al", 0.0699, 0.5425, 0.8592], ["O", 0.8919, 0.8462, 0.8974], ["N", 0.0092, 0.181, 0.7763], ["N", 0.3342, 0.9058, 0.8026], ["Al", 0.7397, 0.2736, 0.757], ["N", 0.2412, 0.4352, 0.9435], ["Al", 0.4115, 0.1211, 0.6789], ["Si", 0.6479, 0.1966, 0.6803], ["Si", 0.8917, 0.7467, 0.8676], ["N", 0.7752, 0.388, 0.7885], ["Si", 0.6362, 0.7868, 0.8568], ["N", 0.7444, 0.9507, 0.6259], ["Si", 0.1479, 0.5993, 0.5071], ["N", 0.4309, 0.4022, 0.5306], ["N", 0.0338, 0.2651, 0.6834], ["Al", 0.5743, 0.5904, 0.7006], ["Si", 0.4064, 0.6434, 0.6292], ["O", 0.1485, 0.0404, 0.7065], ["N", 0.3293, 0.7894, 0.8977], ["Al", 0.8654, 0.1213, 0.773], ["N", 0.6727, 0.2406, 0.4954], ["Al", 0.7862, 0.7542, 0.7241], ["Si", 0.6232, 0.1287, 0.5209], ["N", 0.7939, 0.4024, 0.8683], ["Si", 0.9018, 0.447, 0.7913], ["O", 0.1071, 0.1404, 0.4729], ["N", 0.446, 0.77, 0.6154], ["N", 0.752, 0.7831, 0.4884], ["O", 0.7102, 0.07, 0.9645], ["N", 0.4488, 0.3692, 0.962], ["O", 0.0393, 0.3046, 0.543], ["N", 0.8456, 0.2161, 0.7263], ["Si", 0.2656, 0.0843, 0.7268], ["Si", 0.5776, 0.7354, 0.7738], ["Al", 0.1273, 0.2001, 0.519], ["O", 0.3571, 0.3818, 0.6406], ["Si", 0.1093, 0.3746, 0.6627], ["N", 0.9177, 0.0381, 0.6722], ["N", 0.6724, 0.0669, 0.6898], ["N", 0.9365, 0.7792, 0.8204], ["O", 0.3265, 0.643, 0.8398], ["Si", 0.472, 0.3121, 0.625], ["Si", 0.7853, 0.9904, 0.6735], ["Al", 0.5235, 0.353, 0.7093], ["N", 0.1612, 0.2706, 0.6246], ["N", 0.7027, 0.6693, 0.6867], ["N", 0.0186, 0.6336, 0.9603], ["Al", 0.1743, 0.5506, 0.6019], ["N", 0.663, 0.5067, 0.5382], ["O", 0.746, 0.1053, 0.8928], ["Al", 0.889, 0.2004, 0.6711], ["Al", 0.7048, 0.9017, 0.7867], ["N", 0.4574, 0.584, 0.6694], ["N", 0.7499, 0.8974, 0.5538], ["Al", 0.9096, 0.105, 0.891], ["Si", 0.2262, 0.8784, 0.9123], ["Al", 0.3661, 0.9045, 0.8551], ["Al", 0.6788, 0.4052, 0.6458], ["Al", 0.6405, 0.8623, 0.515], ["N", 0.6155, 0.0034, 0.4962], ["O", 0.6255, 0.2573, 0.7259], ["N", 0.9634, 0.6355, 0.8877], ["O", 0.6026, 0.3243, 0.8388], ["O", 0.1378, 0.8901, 0.557], ["N", 0.1994, 0.347, 0.7755], ["Si", 0.684, 0.9972, 0.5837], ["Al", 0.4747, 0.905, 0.6294], ["O", 0.9888, 0.4052, 0.756], ["Si", 0.1197, 0.3743, 0.9358], ["O", 0.9314, 0.2406, 0.8859], ["N", 0.8915, 0.5786, 0.7927], ["N", 0.1487, 0.185, 0.8339], ["N", 0.1767, 0.6143, 0.8925], ["Al", 0.1512, 0.4949, 0.7563], ["O", 0.5507, 0.9733, 0.5883], ["Al", 0.4337, 0.0877, 0.5841], ["O", 0.6229, 0.4463, 0.6918], ["Al", 0.1479, 0.1169, 0.9453], ["N", 0.912, 0.5306, 0.57], ["Al", 0.983, 0.273, 0.7344], ["N", 0.5123, 0.2387, 0.6672], ["O", 0.4049, 0.2533, 0.8212], ["N", 0.0852, 0.968, 0.7987], ["Al", 0.945, 0.4156, 0.5344], ["N", 0.017, 0.4401, 0.9083], ["Si", 0.1951, 0.7655, 0.5431], ["Al", 0.3274, 0.5047, 0.6753], ["N", 0.4033, 0.4118, 0.7284], ["Si", 0.2955, 0.4105, 0.5259], ["O", 0.4602, 0.8418, 0.9687], ["Al", 0.2757, 0.2349, 0.8047], ["Si", 0.6557, 0.1425, 0.9302], ["Al", 0.962, 0.0436, 0.6198], ["N", 0.0228, 0.5408, 0.5015], ["Si", 0.8238, 0.8575, 0.5961], ["N", 0.0854, 0.258, 0.9541], ["Al", 0.9871, 0.9088, 0.929], ["O", 0.9221, 0.736, 0.7368], ["Si", 0.4715, 0.3552, 0.8402], ["N", 0.6827, 0.9107, 0.8399], ["N", 0.1075, 0.8175, 0.9268], ["Al", 0.0105, 0.9621, 0.546], ["N", 0.117, 0.5707, 0.809], ["Al", 0.1567, 0.0832, 0.8736], ["Al", 0.4104, 0.2548, 0.5345], ["N", 0.818, 0.4975, 0.947], ["N", 0.7988, 0.34, 0.5649], ["N", 0.5695, 0.7497, 0.8984], ["Si", 0.9302, 0.3643, 0.8749], ["O", 0.1745, 0.7665, 0.8011], ["N", 0.56, 0.7467, 0.5292], ["Al", 0.9764, 0.6369, 0.543], ["N", 0.3251, 0.785, 0.5483], ["N", 0.4957, 0.1422, 0.5382], ["N", 0.2612, 0.276, 0.5107], ["Si", 0.1156, 0.1014, 0.7925], ["Al", 0.7684, 0.4878, 0.5766], ["N", 0.3621, 0.9172, 0.4777], ["N", 0.092, 0.0996, 0.5585], ["Si", 0.5127, 0.2884, 0.9263], ["N", 0.5612, 0.8851, 0.7585], ["Al", 0.2749, 0.3304, 0.7267], ["O", 0.9136, 0.8901, 0.9749], ["N", 0.9886, 0.4, 0.8316], ["N", 0.5972, 0.6281, 0.9683], ["N", 0.7537, 0.185, 0.8091], ["Al", 0.3823, 0.0681, 0.9182], ["Si", 0.7857, 0.226, 0.5931], ["N", 0.0686, 0.4665, 0.629], ["N", 0.0371, 0.0484, 0.9128], ["Al", 0.1537, 0.1595, 0.6657], ["N", 0.7784, 0.7424, 0.619], ["N", 0.3909, 0.0233, 0.7205], ["Al", 0.3459, 0.9204, 0.5298], ["N", 0.9393, 0.9502, 0.5], ["N", 0.643, 0.6039, 0.4578], ["N", 0.942, 0.925, 0.5912], ["Si", 0.3117, 0.653, 0.8883], ["Al", 0.527, 0.474, 0.5638], ["Al", 0.9389, 0.9296, 0.8105], ["Si", 0.182, 0.0136, 0.5844], ["N", 0.2415, 0.1179, 0.7724], ["N", 0.7171, 0.7532, 0.7708], ["O", 0.252, 0.1476, 0.9068], ["N", 0.1962, 0.4303, 0.6969], ["N", 0.1726, 0.7305, 0.4939], ["N", 0.4378, 0.3581, 0.8898], ["Al", 0.6455, 0.6408, 0.509], ["O", 0.453, 0.4611, 0.8134], ["O", 0.4539, 0.5878, 0.5833], ["Si", 0.9366, 0.55, 0.9323], ["Al", 0.7283, 0.3678, 0.5165], ["N", 0.6277, 0.5198, 0.8981], ["Si", 0.3795, 0.4419, 0.9258], ["O", 0.9258, 0.6271, 0.6623], ["Al", 0.4223, 0.9408, 0.7633], ["O", 0.555, 0.739, 0.821], ["O", 0.2454, 0.5111, 0.5016], ["N", 0.8283, 0.9799, 0.7774], ["N", 0.5279, 0.6252, 0.7511], ["O", 0.4207, 0.0415, 0.6365], ["N", 0.7418, 0.2572, 0.648], ["Al", 0.4247, 0.5213, 0.7681], ["N", 0.4536, 0.9696, 0.8883], ["O", 0.8572, 0.4054, 0.4916], ["Si", 0.7309, 0.3166, 0.8292], ["Al", 0.6807, 0.807, 0.6556], ["Al", 0.0645, 0.9536, 0.6776], ["Si", 0.7909, 0.6364, 0.6504], ["N", 0.6548, 0.2847, 0.9301], ["N", 0.7073, 0.1268, 0.5684], ["Al", 0.6113, 0.9391, 0.7107], ["Si", 0.1973, 0.8953, 0.8142], ["N", 0.2819, 0.1956, 0.6949], ["O", 0.9175, 0.7624, 0.5394], ["N", 0.4084, 0.579, 0.9155], ["Al", 0.7314, 0.5497, 0.8647], ["N", 0.2112, 0.9406, 0.8643], ["N", 0.7813, 0.5063, 0.6311], ["Al", 0.0448, 0.2295, 0.5882], ["Si", 0.084, 0.6848, 0.9188], ["N", 0.3839, 0.2407, 0.593], ["O", 0.0826, 0.6155, 0.7355], ["Al", 0.7175, 0.412, 0.9184], ["Al", 0.077, 0.3003, 0.8059], ["O", 0.242, 0.4203, 0.5735], ["Al", 0.4538, 0.7272, 0.5637], ["N", 0.2645, 0.9789, 0.9455]]}, "definitions": "The barrier for holes is the channel's valence edge less the insulator's, and that for electrons is the insulator's conduction edge less the channel's. By our own rule, the glass's valence edge passes over one filled level for every 20 anions, which in oxides usually puts it 0.2 to 0.7 eV under the highest, and with nitrogen can put it further. Its conduction edge passes over up to as many empty levels that are spread over fewer than ten atoms.", "run_times": ["r²SCAN and HSE06 on the channel's crystal in our DFT code (8 atoms): 64 s on 16 vCPUs (AMD EPYC).", "melt, quench and vibrations of the glass with PET-MAD, 6 runs (131 atoms): 1,250 to 4,583 s each on 4 vCPUs (AMD EPYC, Intel Xeon).", "r²SCAN relaxation of the glass in our DFT code, 6 runs (131 atoms): 103 to 404 s each on 16 vCPUs (AMD EPYC, Intel Xeon).", "levels of the glass in our DFT code, once with HSE06 and twice with dielectric-dependent PBE0, 6 runs (131 atoms): 139 to 274 s each on 16 vCPUs (AMD EPYC).", "melt and quench of the insulator on the channel with PET-MAD, 10 runs (300 atoms): 1,327 to 4,661 s each on 16 vCPUs (AMD EPYC).", "r²SCAN relaxation of the stack in our DFT code, 10 runs (300 atoms): 220 to 861 s each on 16 vCPUs (AMD EPYC, Intel Xeon)."]}